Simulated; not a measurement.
{"material": "amorphous SiO₂/largely crystalline HfO₂ with an oxide layer of 50% Be and 50% Y", "family": "dipole layers between amorphous silica and largely crystalline hafnia", "design": {"dopant": "Be", "codopant": "Y", "share": 50}, "added_cations_1e14_per_cm2": {"Be": 3.63, "Y": 3.63}, "method": "Learned potentials made this structure. NEP89 quenched the two films, and PET-MAD relaxed them, and then, with every mass set to 25 u, melted the middle of the stack at 5000 K, held it at 3200 K for 4.5 ps, cooled it to 1400 K in 9 ps and then to 100 K, and relaxed it. r²SCAN at 500 eV (PAW, Γ point, dipole correction) then relaxed it for up to 12 steps, towards 0.12 eV/Å. Atoms tagged 0 stayed where the potentials put them, and those tagged 2 moved as one body. The undoped stacks' and crystalline oxides' values were calculated beforehand in the DFT code, with the same PAW files. A threshold shift is the vacuum step of a blank, which is the same stack with a layer of HfO₂, less this stack's.", "check_against_measurements": "This method missed its check: for six elements, differences between mean shifts were 0.32 V off, where 0.25 was allowed and predicting no change gives 0.44. That supports a large change's direction, and not its size. The other quantities are unchecked. No measured shift was compared for Be. Measured with Y alone, in other stacks: −0.14 V for 0.1 nm of its oxide, and −0.22 V for 0.7 nm (Zheng et al., IEEE Transactions on Electron Devices, 2022).", "limits": "There is no silicon channel, gate metal or fixed charge, and the layer was put at the interface by hand. The potentials have no explicit long-range electrostatics. PET-MAD's energies favour large dipoles more than r²SCAN's do, so it probably exaggerates differences between layers. The slab's free faces can set its gap. The melt's height is fixed by an assumed volume for each oxide, which the added thickness mostly repeats.", "note": "This is one small glass. Its step scatters from glass to glass by 0.6 to 1.2 V, depending on the layer, so only the mean of many is a prediction. A state's shares are as the DFT code divides it among the atoms, and another division would give other shares.", "zero_of_the_shifts": "The blank only adds HfO₂ to HfO₂, which should shift nothing, yet its vacuum step lies 0.26 ± 0.05 V from that of the stack with no layer, for an unknown cause. So the zero of these shifts is unsure by about that much, and those from the blank were mostly more negative than the measured ones. This layer's mean shift is negative from the blank and positive from the stack with no layer, so the calculation doesn't show which way it moves a threshold.", "threshold_shift_of_all_cells_V": {"mean": -0.148, "standard_error": 0.07, "cells": 128, "mean_from_the_stack_with_no_layer": 0.117}, "r2SCAN": {"vacuum_step_hafnia_less_silica_eV": 0.858, "slab_gap_eV": 3.298, "highest_filled_state_shares": {"Si": 0.0, "O": 0.95, "Hf": 0.05, "Be": 0.0, "Y": 0.0}, "lowest_empty_state_shares": {"Si": 0.32, "O": 0.67, "Hf": 0.0, "Be": 0.01, "Y": 0.01}, "threshold_shift_V": -2.771, "largest_force_left_eV_per_angstrom": 0.075, "dopants": {"Be": {"effective_coordination_number": 3.12, "oxygen_bond_angstrom": 1.556, "share_of_its_oxygens_on_Si": 0.62, "share_of_its_oxygens_on_Hf": 0.38}, "Y": {"effective_coordination_number": 5.37, "oxygen_bond_angstrom": 2.28, "share_of_its_oxygens_on_Si": 0.5, "share_of_its_oxygens_on_Hf": 0.59}}, "Si_O_Si_bridges": 41, "oxygens_on_one_Si": 13, "O_O_bonds": 0}, "structure_from_the_learned_potentials": {"cell_angstrom": [10.5, 10.5, 28.0], "elements": "Si Si O O O O Si Si O Si Si Si O O Si O O O O O Si Si Si O Si Si O O Si Si O Si O O O O O Si Si O O O O O O O O O O O Si O Si O O O Si O O O Si O O O O O O O O Si Si O O O O O O O O Hf Hf O Hf Hf O O Hf O O Hf Hf O O O Hf O O O O O O O Hf O O Hf Hf Hf Hf O O Hf Hf O O O Hf Hf O O O O O O Hf O O Hf Hf O O O O Hf O O Hf O O O Hf O Hf O O Be Be Y Y Y O O O O O Be Be O O O Y O", "tags": "010100010111011111010101011000001110111100011011101101011010000110011010122222112222222112211212121211111112222112212221112122121212211111221111111111111111111111", "positions_angstrom": [[0.085, 1.847, 6.144], [1.258, 8.454, 9.256], [5.733, 1.923, 8.806], [5.525, 5.286, 10.602], [9.48, 2.924, 5.513], [9.494, 8.159, 6.084], [8.336, 3.964, 6.139], [0.757, 0.255, 11.526], [6.788, 7.422, 5.854], [4.95, 3.828, 11.034], [6.784, 1.715, 10.034], [4.072, 3.225, 14.217], [6.843, 3.628, 5.565], [0.526, 7.319, 12.288], [4.792, 6.737, 10.862], [3.207, 8.203, 13.27], [5.766, 7.538, 11.862], [9.63, 0.078, 11.402], [8.656, 5.58, 6.035], [7.886, 8.999, 12.615], [0.212, 9.227, 6.435], [0.154, 3.226, 11.243], [4.4, 2.756, 8.411], [0.763, 4.826, 11.34], [8.275, 7.118, 6.516], [8.816, 7.39, 9.595], [1.41, 9.565, 10.437], [4.267, 8.167, 5.072], [3.259, 9.254, 5.823], [3.869, 7.798, 8.191], [1.657, 8.867, 5.711], [5.261, 3.991, 5.826], [9.833, 3.047, 12.584], [8.892, 6.252, 10.8], [1.223, 0.029, 13.021], [4.216, 2.88, 5.201], [3.346, 6.294, 11.386], [8.917, 2.893, 13.986], [6.587, 8.05, 13.133], [3.894, 3.327, 9.854], [1.594, 2.156, 5.595], [10.28, 0.24, 5.948], [2.362, 7.375, 8.619], [4.73, 7.733, 9.557], [1.023, 1.839, 11.018], [8.092, 7.309, 8.136], [8.266, 1.731, 9.352], [4.075, 3.922, 12.481], [6.233, 2.829, 11.106], [3.715, 9.208, 7.393], [0.028, 6.25, 11.172], [8.337, 8.81, 10.075], [5.203, 6.975, 5.752], [7.386, 6.896, 13.912], [8.313, 3.641, 7.72], [2.553, 2.561, 14.424], [8.188, 9.898, 11.281], [0.012, 2.103, 7.745], [0.1, 7.273, 9.7], [4.516, 6.73, 7.191], [3.172, 1.799, 5.872], [5.078, 5.465, 5.126], [3.427, 1.845, 7.483], [3.958, 4.591, 15.041], [9.929, 3.565, 9.832], [3.462, 0.288, 5.315], [4.916, 3.97, 7.438], [5.203, 2.144, 14.414], [6.919, 0.333, 10.904], [9.313, 2.744, 8.614], [1.87, 7.37, 13.423], [0.502, 9.185, 8.053], [0.258, 9.549, 19.046], [4.262, 4.291, 21.115], [1.786, 2.536, 22.872], [4.595, 6.04, 22.926], [9.844, 2.533, 22.927], [1.786, 6.038, 22.873], [2.214, 8.711, 17.096], [9.281, 6.055, 17.526], [3.152, 9.537, 21.4], [7.034, 9.539, 22.871], [5.74, 7.786, 22.501], [0.488, 4.283, 22.502], [4.262, 0.788, 21.116], [1.734, 7.788, 20.914], [0.487, 7.784, 22.501], [4.86, 7.7, 17.197], [7.99, 0.997, 17.156], [0.49, 0.784, 22.502], [8.403, 9.536, 21.399], [10.01, 2.839, 15.245], [5.551, 5.965, 18.921], [9.514, 0.785, 21.114], [4.165, 2.484, 17.757], [6.985, 7.784, 20.914], [5.352, 0.844, 17.133], [1.786, 9.536, 22.872], [10.465, 7.832, 17.059], [7.036, 6.039, 22.874], [5.595, 2.474, 19.18], [2.894, 9.587, 19.263], [6.758, 4.247, 18.8], [8.111, 4.25, 17.28], [2.719, 3.96, 17.303], [1.384, 7.908, 18.802], [1.422, 4.353, 18.826], [3.151, 6.04, 21.4], [5.737, 0.787, 22.502], [4.594, 9.537, 22.926], [7.032, 2.536, 22.871], [4.03, 9.593, 17.41], [9.227, 9.577, 17.463], [9.845, 6.034, 22.924], [1.734, 4.287, 20.916], [7.944, 7.73, 17.437], [8.401, 2.534, 21.4], [8.402, 6.035, 21.399], [4.592, 2.54, 22.928], [8.118, 9.687, 19.201], [2.869, 2.492, 19.336], [1.054, 8.007, 14.68], [9.512, 4.283, 21.116], [8.162, 2.523, 19.229], [3.152, 2.539, 21.399], [6.984, 0.786, 20.915], [0.34, 2.519, 18.859], [5.737, 4.288, 22.503], [9.419, 2.596, 17.359], [6.982, 4.288, 20.916], [8.088, 5.945, 19.273], [1.735, 0.789, 20.915], [9.513, 7.786, 21.112], [6.514, 7.722, 18.796], [3.696, 9.939, 15.314], [2.882, 6.022, 19.109], [6.758, 0.802, 18.801], [2.085, 5.751, 13.553], [4.263, 7.789, 21.113], [9.844, 9.534, 22.926], [1.419, 0.757, 18.773], [0.3, 6.137, 18.991], [4.035, 5.796, 17.354], [5.584, 9.541, 18.87], [0.122, 0.664, 17.026], [1.463, 7.67, 16.191], [4.136, 9.022, 14.182], [1.821, 0.56, 15.112], [6.64, 0.587, 15.12], [9.338, 8.037, 14.444], [8.09, 1.53, 13.947], [8.538, 9.564, 15.547], [5.282, 4.134, 17.306], [0.136, 4.396, 17.209], [2.224, 6.319, 16.417], [3.127, 5.29, 12.509], [8.071, 5.562, 14.536], [2.76, 0.963, 17.24], [5.714, 9.066, 14.029], [7.976, 4.188, 14.011], [1.552, 4.457, 15.403], [9.261, 6.082, 15.403]]}, "structure_after_r2SCAN": {"cell_angstrom": [10.5, 10.5, 28.0], "elements": "Si Si O O O O Si Si O Si Si Si O O Si O O O O O Si Si Si O Si Si O O Si Si O Si O O O O O Si Si O O O O O O O O O O O Si O Si O O O Si O O O Si O O O O O O O O Si Si O O O O O O O O Hf Hf O Hf Hf O O Hf O O Hf Hf O O O Hf O O O O O O O Hf O O Hf Hf Hf Hf O O Hf Hf O O O Hf Hf O O O O O O Hf O O Hf Hf O O O O Hf O O Hf O O O Hf O Hf O O Be Be Y Y Y O O O O O Be Be O O O Y O", "tags": "010100010111011111010101011000001110111100011011101101011010000110011010122222112222222112211212121211111112222112212221112122121212211111221111111111111111111111", "positions_angstrom": [[0.085, 1.847, 6.144], [1.27, 8.464, 9.243], [5.733, 1.923, 8.806], [5.57, 5.314, 10.486], [9.48, 2.924, 5.513], [9.494, 8.159, 6.084], [8.336, 3.964, 6.139], [0.808, 0.36, 11.386], [6.788, 7.422, 5.854], [4.961, 3.894, 10.992], [6.781, 1.742, 10.045], [4.053, 3.49, 14.16], [6.843, 3.628, 5.565], [0.552, 7.444, 12.102], [4.877, 6.777, 10.788], [3.23, 8.339, 13.034], [5.898, 7.556, 11.746], [9.683, 0.163, 11.307], [8.656, 5.58, 6.035], [7.971, 9.021, 12.529], [0.212, 9.227, 6.435], [0.218, 3.295, 11.115], [4.4, 2.756, 8.411], [0.8, 4.892, 11.243], [8.275, 7.118, 6.516], [8.823, 7.438, 9.577], [1.456, 9.615, 10.363], [4.267, 8.167, 5.072], [3.259, 9.254, 5.823], [3.869, 7.798, 8.191], [1.657, 8.867, 5.711], [5.261, 3.991, 5.826], [9.905, 3.05, 12.438], [8.895, 6.309, 10.778], [1.327, 0.212, 12.858], [4.216, 2.88, 5.201], [3.426, 6.364, 11.299], [8.865, 2.973, 13.751], [6.635, 8.126, 13.047], [3.893, 3.358, 9.833], [1.594, 2.156, 5.595], [10.28, 0.24, 5.948], [2.362, 7.375, 8.619], [4.787, 7.794, 9.504], [1.072, 1.916, 10.805], [8.092, 7.309, 8.136], [8.272, 1.766, 9.376], [4.092, 4.056, 12.416], [6.215, 2.861, 11.091], [3.715, 9.208, 7.393], [0.036, 6.296, 11.096], [8.407, 8.894, 9.995], [5.203, 6.975, 5.752], [7.375, 6.984, 13.89], [8.313, 3.641, 7.72], [2.531, 2.836, 14.339], [8.251, 9.958, 11.227], [0.012, 2.103, 7.745], [0.094, 7.278, 9.61], [4.516, 6.73, 7.191], [3.172, 1.799, 5.872], [5.078, 5.465, 5.126], [3.427, 1.845, 7.483], [3.97, 4.948, 14.846], [9.944, 3.661, 9.74], [3.462, 0.288, 5.315], [4.916, 3.97, 7.438], [5.169, 2.415, 14.442], [6.934, 0.348, 10.881], [9.313, 2.744, 8.614], [1.871, 7.548, 13.231], [0.502, 9.185, 8.053], [0.185, 9.643, 18.763], [4.165, 4.428, 20.828], [1.689, 2.673, 22.585], [4.498, 6.178, 22.639], [9.748, 2.671, 22.64], [1.689, 6.176, 22.586], [2.108, 8.925, 16.805], [9.21, 6.173, 17.284], [3.055, 9.675, 21.112], [6.938, 9.677, 22.584], [5.643, 7.924, 22.214], [0.391, 4.42, 22.215], [4.165, 0.926, 20.828], [1.638, 7.926, 20.627], [0.39, 7.922, 22.214], [4.763, 7.837, 16.86], [7.903, 1.131, 16.907], [0.394, 0.921, 22.215], [8.306, 9.674, 21.112], [9.894, 2.941, 15.044], [5.454, 6.102, 18.577], [9.418, 0.923, 20.827], [4.088, 2.615, 17.478], [6.888, 7.922, 20.627], [5.273, 0.953, 16.903], [1.689, 9.673, 22.585], [10.347, 7.997, 16.693], [6.939, 6.177, 22.587], [5.506, 2.607, 18.906], [2.822, 9.709, 18.984], [6.654, 4.384, 18.513], [8.021, 4.402, 17.002], [2.63, 4.102, 16.998], [1.347, 8.01, 18.516], [1.378, 4.477, 18.564], [3.054, 6.178, 21.113], [5.64, 0.924, 22.215], [4.497, 9.674, 22.639], [6.936, 2.673, 22.584], [3.968, 9.717, 17.146], [9.152, 9.736, 17.221], [9.748, 6.172, 22.637], [1.638, 4.425, 20.629], [7.868, 7.834, 17.094], [8.304, 2.671, 21.113], [8.305, 6.172, 21.112], [4.495, 2.678, 22.64], [8.024, 9.799, 18.918], [2.784, 2.662, 19.044], [1.048, 8.258, 14.428], [9.415, 4.42, 20.828], [8.071, 2.666, 18.942], [3.055, 2.677, 21.112], [6.888, 0.924, 20.628], [0.267, 2.627, 18.626], [5.64, 4.426, 22.216], [9.33, 2.721, 17.165], [6.885, 4.426, 20.629], [7.98, 6.103, 18.982], [1.638, 0.927, 20.628], [9.416, 7.923, 20.825], [6.452, 7.83, 18.496], [3.689, 10.126, 15.045], [2.795, 6.161, 18.813], [6.652, 0.922, 18.543], [2.048, 5.932, 13.404], [4.166, 7.926, 20.826], [9.748, 9.672, 22.639], [1.339, 0.867, 18.518], [0.206, 6.3, 18.707], [3.96, 5.919, 16.986], [5.509, 9.639, 18.595], [0.045, 0.805, 16.783], [1.376, 7.869, 15.933], [4.134, 9.187, 13.943], [1.786, 0.73, 14.948], [6.595, 0.719, 14.93], [9.336, 8.12, 14.418], [7.995, 1.64, 13.652], [8.457, 9.747, 15.307], [5.203, 4.243, 17.021], [0.036, 4.496, 17.018], [2.06, 6.495, 16.214], [3.186, 5.448, 12.484], [8.13, 5.622, 14.307], [2.695, 1.096, 16.998], [5.716, 9.192, 13.821], [7.975, 4.303, 13.665], [1.324, 4.648, 15.191], [9.399, 6.046, 15.117]]}, "run_times": ["melt and quench of 2 cells with the learned potential PET-MAD, 64 runs (162 atoms): 2,547 to 5,842 s each on 4 vCPUs (AMD EPYC, Intel Xeon).", "r²SCAN relaxation, 128 runs (162 atoms): 96 to 943 s each on 16 vCPUs (AMD EPYC, Intel Xeon).", "HSE06 single point, 4 runs (162 atoms): 410 to 901 s each on 16 vCPUs (AMD EPYC, Intel Xeon)."]}